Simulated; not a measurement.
{"material": "amorphous As₁₈Se₄₃S₃₉", "nominal_atomic_percent": {"As": 18.0, "S": 39.0, "Se": 43.0}, "how_its_cells_were_made": "A learned potential (a NEP) cooled 6 melts of about 100 atoms (starting temperature 1200 K) at 0.7 K/ps, under 0.3 GPa, and another, PET-MAD, annealed them. VASP, in r²SCAN+rVV10 without spin, then relaxed each glass's atoms and volume at 0 K. The melts were cooled under a load, which was chosen to bring six trial glasses near their measured densities. So fast a quench leaves more disorder than a real glass has, and the composition may really crystallise or unmix.", "cells": 6, "density": {"method": "The volume that VASP's r²SCAN+rVV10 gave after the learned potential's quench.", "known_error": "It was about 4% under the measured density in 32 chalcogenide glasses and films.", "g_per_cm3": 3.47}, "thermal_conductivity": {"method": "Calculated by the harmonic theory of Allen and Feldman, in r²SCAN+rVV10 without spin, by our plane-wave PAW DFT code. That relaxed each cell's atoms again at its volume, to 0.003 eV/Å, and found its force constants by perturbation theory, at 300 eV and Γ. They were interpolated to 4×4×4 wavevectors, with the long-ranged forces of the Born charges. Those forces are left out in cells 2, 3 and 4, where the filled and empty levels at that k-point, which may be a defect's, lie within 0.5 eV, and the levels there are smeared by 0.05 eV. A mode's diffusivity sums its couplings to the others by the heat flux, and we gave that sum's delta function a Gaussian's standard deviation of 0.44 to 0.47 meV, which is four spacings of the lower half of the modes. The modes have Bose–Einstein statistics, and the structure is frozen at every temperature. Anharmonicity, the long free paths of sound waves, any electrons' heat and a film's interfaces are left out.", "known_error": "It usually reads low, and it failed its check on changes. For about 35 chalcogenide glasses and films at room temperature, it gave a median of about 0.75 of the measured value, and 0.6 to 1.15 for eight in ten. Most bulk selenides read about 0.7, as did Ge₂Sb₂Te₅, the best-measured film, while one laboratory's films and two Te-rich glasses mostly read high. It followed the changes among bulk Ge–Ga–Se glasses, but among like tellurides it did worse than assuming none. Other temperatures are unchecked, and many such glasses soften or crystallise below 600 K.", "numerical_tests": "In tests on about ten chalcogenide cells, another k-point moved the value at 300 K by up to 4%, and the recommended 500 eV by about 1% at most. Leaving out the Born charges' forces lowered it by 2 to 6%. VASP's force constants, with our own sum, gave 7% more in one cell. Twice the atoms moved GeSe₂'s by −1 ± 3%.", "cautions": ["Some of these results are doubtful; see the notes after them."], "at_300_k_w_per_m_k": 0.137, "its_standard_error_over_the_cells": 0.004, "by_cell_at_300_k_w_per_m_k": {"1": 0.125, "2": 0.134, "3": 0.131, "4": 0.133, "5": 0.142, "6": 0.154}, "thermal_diffusivity_at_300_k_mm2_per_s": 0.103, "by_temperature_w_per_m_k": {"100 K": 0.126, "150 K": 0.132, "200 K": 0.135, "250 K": 0.136, "300 K": 0.137, "400 K": 0.137, "500 K": 0.138, "600 K": 0.138}, "notes_on_the_results": {"cautions": ["In cells 1, 3 and 5, some interpolated modes away from Γ are imaginary, and are left out."]}}, "minimum_thermal_conductivity": {"method": "Cahill and Pohl's formula, for comparison, with the speeds of sound from Voigt's averages of VASP's r²SCAN+rVV10 elastic constants. For those a learned potential proposed how the ions follow a strain.", "known_error": "It reads high. For about 35 chalcogenides, the value at 300 K was a median 1.3 times the measured one, and 1.1 to 2.1 for eight in ten. Such cells' Young's moduli average about 14% under the measured ones, so the speeds are probably a little low.", "longitudinal_and_transverse_speeds_km_per_s": [2.22, 1.21], "at_300_k_w_per_m_k": 0.27, "at_high_temperature_w_per_m_k": 0.28}, "thermodynamics": {"method": "Our harmonic sums over the same r²SCAN+rVV10 modes of our DFT code, at constant volume.", "known_error": "They weren't checked against measurements. They leave out anharmonicity, expansion, the glass transition and the configurational entropy.", "heat_capacity_j_per_g_k": {"100 K": 0.262, "150 K": 0.32, "200 K": 0.352, "250 K": 0.372, "300 K": 0.384, "400 K": 0.397, "500 K": 0.403, "600 K": 0.407}, "vibrational_entropy_at_300_k_j_per_k_and_mole_of_atoms": 38.8, "zero_point_energy_mev_per_atom": 32.2}, "vibrations": {"method": "Our sums over the same harmonic r²SCAN+rVV10 modes and Allen–Feldman diffusivities of our DFT code, with the cells pooled. A participation ratio is 1 where all atoms share a mode's energy equally.", "known_error": "They weren't checked against measurements. In four cells of various glasses, VASP's wavenumbers agreed within about 5 cm⁻¹ (root mean square). So small a cell describes the lowest band poorly, and overstates a localised mode's participation ratio.", "columns": ["per cent of the modes", "their mean diffusivity in mm²/s", "per cent of the conductivity at 300 K", "their mean participation ratio at Γ", "per cent of the infrared intensity at Γ, by the Born charges of cells 1, 5 and 6"], "by_wavenumber_per_cm": {"0 to 50": [16.8, 0.287, 51.0, 0.42, 1.2], "50 to 100": [21.6, 0.147, 33.2, 0.41, 3.8], "100 to 150": [14.8, 0.068, 10.4, 0.29, 6.6], "150 to 200": [9.2, 0.024, 2.2, 0.13, 5.0], "200 to 250": [9.7, 0.013, 1.2, 0.08, 20.5], "250 to 300": [7.3, 0.008, 0.5, 0.06, 11.9], "300 to 350": [8.3, 0.012, 0.9, 0.06, 34.3], "350 to 400": [8.6, 0.009, 0.6, 0.05, 13.6], "400 to 450": [1.3, 0.0, 0.0, 0.02, 1.0], "450 to 500": [2.0, 0.001, 0.0, 0.02, 1.8], "500 to 550": [0.2, 0.0, 0.0, 0.02, 0.0], "550 to 600": [0.2, 0.0, 0.0, 0.02, 0.3], "600 to 650": [0.1, 0.0, 0.0, 0.02, 0.0]}}, "dielectric_response": {"method": "Perturbation theory in r²SCAN+rVV10 by our DFT code, on one shifted k-point, with the ions' part from the harmonic modes at Γ. One soft mode can dominate that part in a cell, so these are medians over cells 1, 5 and 6.", "known_error": "These weren't checked against measurements, and defect levels in a quenched cell's gap can inflate them. In 99 chalcogenide cells the electronic constant was a median 6% above that of a method in VASP, and the static one 9%.", "electronic_dielectric_constant": 6.45, "static_dielectric_constant": 8.18, "mean_born_charges_e": {"As": 1.76, "S": -0.65, "Se": -0.17}}, "run_times": ["r²SCAN+rVV10 relaxation, perturbation theory with a field and Allen–Feldman sums in our DFT code, 3 runs (100 atoms): 738 to 1,151 s each on 16 vCPUs (AMD EPYC).", "r²SCAN+rVV10 relaxation, perturbation theory and Allen–Feldman sums in our DFT code, 3 runs (100 atoms): 679 to 762 s each on 16 vCPUs (AMD EPYC)."]}